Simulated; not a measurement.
{"formula": "Cs2NaBiCl6", "space_group": "R-3", "property": "orbital make-up of the electronic states", "method": {"name": "r²SCAN+rVV10, with Löwdin's projections of the states", "program": "our DFT code", "known_error": "In our tests on 61 crystals, our DFT code and VASP agreed within 0.05 eV on a centre and 1 point on a share nine times in ten, but another choice of orbitals often changes a share by 10 to 60% of itself, and typically moves a centre by 0.1 eV, or by 0.3 for an early metal's d and 0.7 for a metal's p."}, "notes": ["Our DFT code projects the states on free atoms' orbitals, made orthogonal by Löwdin's method, and our own script averages over energy, so counts and shares are approximate.", "A shell's centre is the mean energy of the middle 80% of its filled states, over all its element's atoms, and its marks are the means around their 10% and 90% points. Its count includes its share of the bonds, so a formally empty shell has one too.", "Energies are from the valence-band top, and states are counted down to −17 eV. A shell may have gaps between its marks, so its centre is a mean and needn't be a level. Weight in a distant band can pull a mark far out, and the centre too.", "The shares of the highest filled and the lowest empty state are means over any states that are degenerate with them. Those within 0.3 eV can differ, since a flatter band nearby can outweigh that state.", "The rest of the states lies in shells that aren't named, such as most elements' outer s, or in no orbital, as between the atoms. Most metals' empty p shells aren't projected on, so their neighbours' counts and shares take in part of that weight.", "The empty d shell of Cs isn't projected on, so the other atoms' shares take in part of that weight.", "These states are calculated without spin–orbit coupling, which would split Bi 6p and Cs 5p.", "The remaining notes are on the crystal's structure and ground state.", "Without spin–orbit coupling, the gap in r²SCAN+rVV10 of a compound of Pb, Bi or Po can be far wider than the real one, as it is in PbTe and Bi₂Te₃.", "With spin–orbit coupling a gap in r²SCAN+rVV10 is usually too narrow, so it needn't be nearer the real one than the gap without."], "structure": {"cell": {"a": 7.629, "c": 18.562}, "sites": [["Cs", "6c", 0, 0, 0.2497], ["Na", "3a", 0, 0, 0], ["Bi", "3b", 0, 0, 0.5], ["Cl", "18f", 0.0008, 0.4783, 0.2501]], "relaxed_in": "r²SCAN+rVV10", "starting_structure": "a calculated one from the Open Quantum Materials Database"}, "values": {"filled_shells": {"Cs 5p": {"electrons_per_atom": 6.0, "centre_eV": -6.43, "lower_mark_eV": -6.5, "upper_mark_eV": -6.4}, "Bi 6s": {"electrons_per_atom": 2.0, "centre_eV": -8.62, "lower_mark_eV": -13.1, "upper_mark_eV": -0.4}, "Bi 6p": {"electrons_per_atom": 1.8, "centre_eV": null, "lower_mark_eV": null, "upper_mark_eV": -3.0}, "Cl 3p": {"electrons_per_atom": 5.6, "centre_eV": -1.51, "lower_mark_eV": -3.1, "upper_mark_eV": -0.7}}, "shares_within_0.3_eV_of_the_valence_band_top_percent": {"Cl 3p": 82, "Bi 6s": 16, "the rest": 1}, "shares_within_0.3_eV_of_the_conduction_band_bottom_percent": {"Bi 6p": 61, "Cl 3p": 17, "the rest": 21}, "shares_of_the_highest_filled_state_percent": {"Cl 3p": 83, "Bi 6s": 16, "the rest": 1}, "shares_of_the_lowest_empty_state_percent": {"Bi 6p": 60, "Cl 3p": 13, "the rest": 26}}, "ground_state": {"method": "r²SCAN+rVV10", "program": "our DFT code", "energy_above_hull_meV_per_atom": 0, "magnetic_order": "none"}, "notes_on_the_results": {"notes": ["Part of Bi 6p lies far down, among the s bands, which pull its lower mark down to −13.9 eV, and can pull its centre too, which comes out at −4.77 eV, so neither is given as a value.", "The highest energy at which Cs 5p holds most of the states is −6.33 eV, and the next band begins 2.60 eV above that."]}, "run_times": {"this_property": ["Our DFT code, r²SCAN+rVV10 single point with density of states (10 atoms, 4×4×4 k-mesh, 9×9×9 k-mesh for the density of states): 24 s on 16 vCPUs (Intel Xeon)."]}}